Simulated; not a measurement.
{"formula": "Cs8I3Br4", "space_group": "C2/m", "property": "effective masses", "method": {"name": "r²SCAN+rVV10 without spin–orbit coupling or phonons, as the bare bands' conductivity masses, averaged over each edge's carriers at 300 K", "program": "The DFT code and BoltzTraP2 26.3.1", "known_error": "We have no test on magnets, whose masses depend strongly on the functional."}, "notes": ["A carrier's mass is the harmonic mean over directions.", "The distance to the next band is the least at one k-point, among the states within 0.1 eV of the edge.", "The moments are held in their order, which a real crystal may have lost at 300 K. Another order, even of nearly the same energy, can halve or double a heavy mass.", "The remaining notes are on the crystal's structure and ground state.", "r²SCAN+rVV10 can choose the wrong magnetic order, or give one to a crystal that really has none."], "structure": {"cell": {"a": 14.897, "b": 14.902, "c": 10.546, "beta": 135}, "sites": [["Cs", "4g", 0, 0.2561, 0], ["Cs", "4h", 0, 0.2534, 0.5], ["Cs", "4i", 0.2586, 0, 0.5115], ["Cs", "4i", 0.2606, 0, 0.0086], ["I", "2a", 0, 0, 0], ["I", "4e", 0.25, 0.25, 0], ["Br", "2b", 0, 0.5, 0], ["Br", "2d", 0, 0.5, 0.5], ["Br", "4f", 0.25, 0.25, 0.5]], "relaxed_in": "r²SCAN+rVV10", "starting_structure": "a calculated one from the Alexandria database"}, "values": {"electron_mass_mₑ": 0.83, "electron_masses_by_direction_mₑ": {"along b": 0.62, "along a": 0.63, "normal to the ab plane": 2.4}, "electron_density_of_states_mass_mₑ": 0.75, "effective_density_of_conduction_states_at_300_K_per_cm3": 1.6e+19, "distance_to_the_next_conduction_band_of_its_spin_eV": 0.44, "hole_mass_mₑ": 3.0, "hole_masses_by_direction_mₑ": {"at 2° from the normal to the ab plane": 3.2, "across that direction": 2.9}, "hole_density_of_states_mass_mₑ": 4.4, "effective_density_of_valence_states_at_300_K_per_cm3": 2.3e+20, "distance_to_the_next_valence_band_of_its_spin_eV": "over 3"}, "ground_state": {"method": "r²SCAN+rVV10", "program": "dft", "energy_above_hull_meV_per_atom": 63, "magnetic_order": "antiferromagnetic"}, "notes_on_the_results": {"notes": ["Holes: 3.16 mₑ at 2° from the normal to the ab plane and 2.88 across that direction, with a harmonic mean of 2.97. Their density-of-states mass, with all bands and valleys, is 4.40 mₑ. At the edge's own wavevector, the next band of its spin lies 4.06 eV lower. Among the states within 0.1 eV of the edge, that vertical distance falls to about 3.90 eV.", "The magnetic cell is twice as large as the crystal's primitive cell. That folds the bands, so the next band can be the same one, brought from another wavevector.", "The remaining notes are on the crystal's structure and ground state.", "Each spin is spread over several atoms or lies between them. The spin density's absolute value adds up to 0.95 μB per formula unit, and the moments within atomic spheres, without their signs, to 0.10. The state that counts as parallel spins has a net moment of 1.00 μB per formula unit."]}, "run_times": {"this_property": ["r²SCAN+rVV10 single point with band energies, 5 runs (30 atoms, 30 k-points, spin-polarised): from 61 s (bands at 14 k-points) to 14 min (bands at 320 k-points) on 16 vCPUs (Intel Xeon), summing to 38 min.", "BoltzTraP2, band interpolation and Boltzmann transport (30 atoms, 4 bands, 337 irreducible k-points): 3 s on 4 vCPUs (AMD EPYC).", "Together these used 10 vCPU-hours."]}}